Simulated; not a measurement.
{"formula": "FeCo5Ga6", "space_group": "Immm", "property": "magnetic ground state among collinear orders", "method": {"name": "r²SCAN", "program": "dft", "known_error": "On metals of V to Ni other than oxides and halides in our tests, it told rightly whether a magnet has a net moment or is an antiferromagnet in 82 of 96, made strong magnets' net moments 14% too large on average, and gave moments to 13 of 22 that have no magnetic order. Its competing phases and elements may have used one too. Put on one zero, their energies agreed within 0.13 meV per atom in nine of ten, but about one magnetic run in fifty ended in another state."}, "notes": ["The moments are spins alone, and a site's is that within a sphere whose radius is about 0.4 of its atom's shortest bond.", "A label such as Co1 counts that element's sites, in the structure's order.", "r²SCAN puts the magnetic metals Cr, Fe and Co too low in energy beside many of their compounds, so one that has been made can seem unstable, most of all where that element is among its competing phases.", "r²SCAN can give a metal moments that are too large, or that the real one lacks, and can choose the wrong order."], "caution": "Some of these results are doubtful; see the notes after them.", "values": {"magnetic_order": "antiferromagnetic", "kind_of_order_is_decided_in_this_method": true, "net_moment_μB_per_formula_unit": 0.0, "site_moments_μB": {"Fe": [1.65, -1.65], "Co1": [0.4, -0.4], "Co2": [0.87, -0.87], "Co3": [0.92, -0.92]}, "list_of_orders": [{"order": "the ground state's order (spins opposed in all of the Co2–Co3 pairs at 2.82 Å, all of the Co1–Co2 pairs at 2.83 Å and none of the Co1–Fe pairs at 2.93 Å)", "energy_meV_per_magnetic_atom": -15.0}, {"order": "spins opposed in none of the Co2–Co3 pairs at 2.82 Å, all of the Co1–Co2 pairs at 2.83 Å and none of the Co1–Fe pairs at 2.93 Å (0.4 to 0.7 μB on Co)", "energy_meV_per_magnetic_atom": 0}, {"order": "spins opposed in half of the Co1–Co2 pairs at 2.83 Å and all of the Co1–Fe pairs at 2.93 Å (0.4 to 1.0 μB on only 3/5 of the Co)", "energy_meV_per_magnetic_atom": 12.2}]}, "structure": {"cell": {"a": 3.999, "b": 5.881, "c": 12.001}, "sites": [["Fe", "2a", 0, 0, 0], ["Co", "2d", 0.5, 0, 0.5], ["Co", "4i", 0, 0, 0.3329], ["Co", "4j", 0.5, 0, 0.1689], ["Ga", "4h", 0, 0.2492, 0.5], ["Ga", "8l", 0, 0.2504, 0.1661]], "relaxed_in": "r²SCAN", "starting_structure": "a calculated one from the Alexandria database"}, "ground_state": {"method": "r²SCAN", "program": "dft", "energy_above_hull_meV_per_atom": 73}, "notes_on_the_results": {"notes": ["By their coarse meshes of k-points, the list's energies can be several meV off.", "Spins are opposed in all of the Co2–Co3 pairs at 2.81 Å and in all of the Co3–Fe pairs at 2.85 Å. The spins form alternating (100) layers, 2.0 Å apart.", "This is the lowest state found from 46 collinear starts. The list's distances and energies, per magnetic atom, are from rougher runs with fewer k-points, on the structure relaxed from parallel spins. With the two compared states relaxed and with the full k-points, this state lies 15.5 meV per magnetic atom below the state that parallel spins led to. Some spins of a parallel start turned over by themselves, so there is no relaxed parallel state to compare with. One of the rougher runs did end with its spins parallel on Fe and Co3 with Co1 opposed (2.0 μB on Fe and 0.2 to 0.7 μB on Co), at +55 on the list's scale. The list leaves out further states, from +13.7 up. The atoms that count as magnetic here are all of the Fe and 4/5 of the Co."]}}